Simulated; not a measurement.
{"step": "Al(CH3)2Cl* → Al(CH3)Cl* + CH3*", "face": "θ-CuAl₂(101)", "about": "Part of a network of reactions for the thermal atomic layer deposition of CuAl2 on itself. The slab was cut from the crystal at rev-vdW-DF2's lattice (a = 6.044, c = 4.870 Å), and is 6.3 Å thick, with its lowest 42% of atoms held and Al and Cu outermost. In rev-vdW-DF2 its surface energy is 20% above that of the lowest face that was tried, (001), at chemical potentials midway between those of the film's equilibria with its two neighbouring solids. In rev-vdW-DF2's tests of this slab with Cl, CO and an adatom, a finer k-mesh than the energies' moved an energy of adsorption by up to 0.03 eV (2.5%), a wider cell (where the site was the same) by 0.01 eV (1.1%), and more held layers by 0.11 eV (10.4%), where the percentages are of those energies' mean size. By rev-vdW-DF2's static energies this ending would take up more Al even at the film's Al-poor limit, so a lone fragment here binds to a face that would probably be partly covered. The film is taken to be this form of the crystal, though it may grow in another, or be amorphous.", "method": "Plane-wave PAW DFT in our DFT code. rev-vdW-DF2 made the structures and vibrations, from starts that learned potentials proposed, and r²SCAN+rVV10, optB88-vdW and RPBE are single points on those structures. optB88-vdW is close kin to rev-vdW-DF2, so their agreement shows little, and RPBE has no dispersion, so it binds large fragments too weakly. A star marks what is adsorbed. Each fragment is alone in its cell on a clean face, where a film that grows is crowded and rough. Energies are electronic, with no zero-point energy unless they say so. The slab is Al48Cu24, with its lowest 30 atoms held, in a cell of 1.41 nm² by 25 Å, with a dipole correction. Its k-mesh is 2×2 shifted for structures and 3×3 shifted for energies, which are extrapolated from a Gaussian smearing of 0.2 eV. Each energy had a search for lower electronic states. rev-vdW-DF2's also tested for a magnet, and the other methods have spin only where it found one. Wavenumbers are with the slab held still, so by the reduced mass the stretch of a bond to one of its atoms is too low, by up to about half where that atom is much the lighter. Reactants and products are each at their lowest found, and apart, from runs that aren't among those timed here. For a metal complex that any cycle doses, a whole silane, H2, O2, O3 and N2O, that is only among the forms in which it lands from the gas. Free molecules and solids were relaxed in rev-vdW-DF2 too, in cells and meshes of their own, and each method has one cutoff for them and the slab. Atoms count as bonded within 1.22 times the sum of their covalent radii plus 0.1 Å, and hollows of different stacking aren't told apart.", "search": "The learned potential PET-MAD began 18 scans and 40 guesses with the bonds half made, and refined the lowest, which it also tried at 24 other places. Another learned potential climbed from 32 copies of the lowest tops. DFT tried 3 of the lowest paths, and a lower one may exist. Moves between sites and conformers are taken to be faster than the step. One calculator jumped between all these structures, which is the likely cause of any warning on its trajectory's energy.", "known_errors": ["Against 15 barriers of small molecules on Ru, Rh, Ir and NiAl, derived from measurements (three are those of functionals that match molecular beams, one of them RPBE), the mean absolute error was 0.41 eV (46% of the mean size) in rev-vdW-DF2, 0.50 (55%) in r²SCAN+rVV10, 0.35 (39%) in optB88-vdW and 0.16 (18%) in RPBE. On average rev-vdW-DF2 put the 7 from the gas 0.56 eV (77%) too low, the 5 splittings on the surface 0.29 eV (31%) too low and the 3 recombinations 0.28 eV (22%) too high. In rev-vdW-DF2, 29 differences between them of over 0.2 eV (0.87 on average) were 58% off, and 86% had the right sign. So rev-vdW-DF2 missed our pass mark (0.2 eV and 25%, with differences under 50% off and 85% right in sign). RPBE met it. Trends between faces are barely tested. No measured case had a halogen, a precursor or a large ligand, or was on Mo or a silicide.", "In all 26 whole reactions that were checked against tabulated enthalpies (of metal halides, carbonyls and RuO₄), all four methods put the way from the gaseous precursor to the film too far uphill, by a mean 1.6 to 1.9 eV a molecule (47% to 57% of the mean size). Their spread doesn't show this error, and how it's shared among the steps is unknown.", "A random 162 steps were searched again on PET-MAD alone, about three times as hard and from another seed. In rev-vdW-DF2 its top was over 0.1 eV lower (about 14% of a typical barrier) in 24, and that much higher in 11. Only 10 of the lower ones were converged saddles that lead to the products, and those were at most 0.5 eV lower.", "As a test of the program alone, VASP made r²SCAN+rVV10 single points on the same structures for 1099 steps of smaller fragments without spin. Its barriers differed from our DFT code's by a mean 0.004 eV (0.6% of their mean size), and by at most 0.03."], "outcome": "The top is a saddle that was converged on DFT's forces, with a negative curvature along its mode. DFT relaxations from its two sides gave the structures before and after it. Those could stop at 0.05 eV/Å, so either may be a shelf and no true minimum.", "top_above_the_reactants_eV": {"rev-vdW-DF2": 0.44, "r²SCAN+rVV10": 0.47, "optB88-vdW": 0.45, "RPBE": 0.49, "range": "0.05 eV, 11% of their mean size (0.03 eV without RPBE)"}, "top_above_the_free_molecule_eV": {"rev-vdW-DF2": -0.81, "r²SCAN+rVV10": -1.02, "optB88-vdW": -0.85, "RPBE": 0.02, "range": "1.04 eV, 154% of their mean size (0.21 eV without RPBE)", "signs": "too near zero to tell"}, "reaction_energy_eV": {"rev-vdW-DF2": 0.03, "r²SCAN+rVV10": -0.02, "optB88-vdW": 0.07, "RPBE": 0.03, "range": "0.09 eV, of values near zero (0.09 eV without RPBE)", "signs": "too near zero to tell"}, "rates": {"about": "By transition-state theory, at kT/h over the highest in free energy of the top and the two sides, with no tunnelling, diffusion or count of equivalent paths. Where two fragments meet, a constant is per site, and is to be multiplied by both coverages. The adsorbate's atoms vibrate harmonically on a rigid slab, with imaginary modes and those under 50 cm⁻¹ raised to that, which understates the entropy of what is loosely bound.", "°C": [200, 300, 400], "forward": {"rev-vdW-DF2_zero_point_change_to_the_top_eV": -0.01, "rev-vdW-DF2_prefactor_over_the_top_at_300_°C_per_s": "2.8e+12", "log10_rate_constant_per_s": {"rev-vdW-DF2": [7.8, 8.6, 9.2], "r²SCAN+rVV10": [7.6, 8.4, 9.0], "optB88-vdW": [7.7, 8.5, 9.1], "RPBE": [7.3, 8.2, 8.8], "range": [0.5, 0.4, 0.4], "range_without_RPBE": [0.2, 0.2, 0.2]}}, "backward": {"rev-vdW-DF2_zero_point_change_to_the_top_eV": 0.0, "rev-vdW-DF2_prefactor_over_the_top_at_300_°C_per_s": "1.6e+12", "log10_rate_constant_per_s": {"rev-vdW-DF2": [7.8, 8.6, 9.1], "r²SCAN+rVV10": [7.0, 7.9, 8.6], "optB88-vdW": [8.2, 8.9, 9.4], "RPBE": [7.3, 8.1, 8.7], "range": [1.2, 1.0, 0.8], "range_without_RPBE": [1.2, 1.0, 0.8]}}, "from_the_gas": {"about": "Of an ideal gas that is trapped at every collision, and then either leaves or takes this step, on 15 sites a nm².", "collisions_per_site_and_s_at_10_Pa": [8400.0, 7600.0, 7000.0], "log10_chance_per_collision": {"rev-vdW-DF2": [0.0, 0.0, 0.0], "r²SCAN+rVV10": [0.0, 0.0, 0.0], "optB88-vdW": [0.0, 0.0, 0.0], "RPBE": [-5.3, -5.1, -4.9], "range": [5.3, 5.1, 4.9], "range_without_RPBE": [0.0, 0.0, 0.0]}}}, "in_rev-vdW-DF2": {"apart": {"Al(CH3)2Cl*": "Al to 1 Al and 1 Cu; Cl to 1 Al", "Al(CH3)Cl*": "Al to 1 Al and 1 Cu; Cl to 1 Al", "CH3*": "C to 1 Al"}, "along_the_path": {"before": {"eV_against_the_top_on_the_structures_mesh": -0.03, "parting_Al1–C6_Å": 2.22, "bonded": "Al to 1 Al and 1 Cu; C to 1 Al"}, "top": {"eV_against_the_top_on_the_structures_mesh": 0.0, "parting_Al1–C6_Å": 2.74, "bonded": "Al to 1 Al and 1 Cu; C to 1 Al"}, "after": {"eV_against_the_top_on_the_structures_mesh": -0.04, "parting_Al1–C6_Å": 3.23, "bonded": "Al to 1 Al and 1 Cu; C to 1 Al"}}, "at_the_top": {"bonds_to_the_slab_Å": {"Al1–Cu(s)": [2.36], "Al1–Al(s)": [3.0], "C6–Al(s)": [2.04]}, "own_bonds_Å": {"Al1–C2": 1.96, "Al1–Cl10": 2.17}, "bader_charge_e": -0.21, "bader_charges_e": {"Al1": 2.05, "C2": -0.71, "C6": -0.74, "Cl10": -0.83}, "work_function_eV": {"clean": 4.6, "with_it": 4.71}, "d_band_centre_of_the_bonded_atoms_when_clean_eV": -3.3, "largest_move_of_a_slab_atom_Å": 0.13, "wavenumbers_cm-1": "76i 23 47 67 81 92 98 119 153 174 236 422 430 589 605 626 646 660 1171 1189 1349 1392 1395 1405 2888 2931 2949 2994 3002 3017", "structure_Å": "Al1 0.00 0.00 1.95; C2 -1.19 -0.89 3.22; H3 -0.96 -1.97 3.26; H4 -1.08 -0.49 4.24; H5 -2.24 -0.79 2.92; C6 -1.15 2.48 2.02; H7 -0.36 3.25 1.95; H8 -2.09 2.97 2.31; H9 -0.89 1.85 2.89; Cl10 1.86 0.79 2.72; Cu(s) -0.14 -0.25 -0.40; Al(s) -1.49 1.85 0.11"}}, "run_times": ["a search for a fragment's poses with the learned potential PET-MAD (82 atoms): 858 s on 16 vCPUs (AMD EPYC).", "a search for a step's saddles with the learned potential PET-MAD (82 atoms): 1,725 s on 16 vCPUs (Intel Xeon).", "rev-vdW-DF2 search for a saddle and its ends in our DFT code, with the learned potential PET-MAD choosing the steps, 2 runs (82 atoms): 196 to 315 s each on 16 vCPUs (AMD EPYC).", "rev-vdW-DF2 relaxation of a slab in our DFT code (72 atoms): 53 s on 16 vCPUs (Intel Xeon).", "rev-vdW-DF2 single point on a slab in our DFT code, with a search for lower electronic states, 3 runs (72 to 82 atoms): 18 to 531 s each on 16 vCPUs (AMD EPYC, Intel Xeon).", "r²SCAN+rVV10 single point on a slab in our DFT code, with a search for lower electronic states, 2 runs (72 to 82 atoms): 146 to 322 s each on 16 vCPUs (AMD EPYC, Intel Xeon).", "optB88-vdW single point on a slab in our DFT code, with a search for lower electronic states, 2 runs (72 to 82 atoms): 32 to 44 s each on 16 vCPUs (AMD EPYC, Intel Xeon).", "RPBE single point on a slab in our DFT code, with a search for lower electronic states, 2 runs (72 to 82 atoms): 27 to 59 s each on 16 vCPUs (AMD EPYC).", "searches for saddles and their ends with a learned potential, and not DFT (82 atoms): 22 s on one shared H100.", "rev-vdW-DF2 force constants of an adsorbate by finite differences in our DFT code, 2 runs (82 atoms): 538 to 1,250 s each on 16 vCPUs (Intel Xeon)."]}